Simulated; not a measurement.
{"film": "Ni2Si", "face": "δ-Ni₂Si(100)", "precursor": "Ni(iPr-amd)2", "co_reactants": ["SiH4", "H2"], "abbreviations": {"HiPr-amd": "N,N'-diisopropylacetamidine, C8H18N2", "iPr-amd": "N,N'-diisopropylacetamidinate, C8H17N2"}, "about": "A calculated cycle of thermal atomic layer deposition (ALD), in growth on one face of the film itself, so it says nothing of nucleation on another material. Its values are calculated, and use a measurement only where they say so. The precursor and the process may never have been tried, and volatility wasn't calculated. * marks an adsorbed species, (g) a gas and (s) a solid. Formulas show which atoms are joined, and no multiple bonds.", "caveat": "In rev-vdW-DF2's tests of this slab with Cl, CO and an adatom, a finer k-mesh than the energies' moved an energy of adsorption by up to 0.007 eV (0.5%), a wider cell (where the site was the same) by 0.009 eV (0.7%), and more held layers by 0.07 eV (5.0%), where the percentages are of those energies' mean size. The film is taken to be this form of the crystal, though it may grow in another, or be amorphous.", "series": ["Thermal ALD on δ-Ni₂Si(100) with SiH4 and then H2, in which the metal's precursor changes", "Thermal ALD on δ-Ni₂Si(100) from Ni(iPr-amd)2, in which the co-reactant changes", "Thermal ALD from Ni(iPr-amd)2 and SiH4 and then H2, in which the film or its face changes"], "conditions": "Ni(iPr-amd)2 at 10 Pa for 2 s, then SiH4 at 100 Pa for 10 s, then H2 at 100 Pa for 10 s, each followed by 5 s in vacuum.", "method": {"slab": "The slab was cut from the crystal at rev-vdW-DF2's lattice (a = 5.016, b = 3.715, c = 7.040 Å), and is 6.9 Å thick, with its lowest 44% of atoms held and Ni outermost. In rev-vdW-DF2 it had the lowest surface energy, by only 1 to 3%, of 57 endings of 9 low-index faces that aren't polar, each in its smallest cell, at chemical potentials midway between those of the film's equilibria with its two neighbouring solids.", "dft": "Plane-wave PAW DFT in our DFT code. Each adsorbed fragment and each step was calculated alone on a slab about 11 to 14 Å wide. Learned potentials proposed poses and paths, and rev-vdW-DF2 gave the structures and the adsorbates' harmonic vibrations. r²SCAN+rVV10, optB88-vdW and RPBE are single points on those. optB88-vdW is close kin to rev-vdW-DF2, so their agreement shows little. RPBE has no dispersion, and can leave a molecule unbound on those structures, which acts as a false barrier to its landing, so its kinetics means little for bulky precursors.", "network": "The steps were listed by rule: the loss of each ligand, the scissions of small fragments, chosen transfers of H and of ligands, and the ways to volatile products. A step outside that list may be faster. A metal complex or silane that any of our cycles doses is taken only in the pose in which it lands, even where a step makes it on the face. Some have a form that is lower by 0.2 to about 2 eV, so such a step can be far too slow. A larger ligand breaks down only by the one or two routes that a rough search with the learned potential PET-MAD found easiest, and takes H in one order. That choice matters: for one Ru precursor, adding other cycles' carbon fragments cut the growth 7 to 600 times, and the precursor's own deposition thousands of times.", "rates": "Harmonic transition-state theory, on the adsorbates' own modes less a saddle's lowest, with those under 50 cm⁻¹ raised to that, and ideal gases with their full entropy. There's no tunnelling, and equivalent paths count once. Diffusion and a molecule's landing in its adsorbed state are assumed to have no barrier. An atom joins or leaves a solid, with no barrier, as a bare adatom. On a flat face a lone one usually lies well above the solid, so the last ligand may leave more easily at a real step or island. A metal atom can also do so with one of the face's O, as at a kink, and in a further run with one halogen. Either can give etching, which may or may not be real. Where DFT's layers of a compound film's own elements, or of Al or Zn, gather into islands, atoms also pass straight between those and the solids, which can speed etching as well as growth, though a step's values are a lone adatom's. Other atoms first have to leave theirs.", "simulation": "Our own mean-field rate equations, with 15 sites a nm² and nothing fitted to measurements, ran from the clean face for up to 100 cycles. Residues can go on building up for thousands, so even a growth that isn't marked as still changing may later fall, or stop. By-products never return, one with a metal, Si or B but no C or H leaves no faster than its vapour pressure in that functional allows (where it isn't also a reactant, and the calculated solids and 100 Pa of O2 can make it up; RPBE's is often many powers of ten above the others', and can give false etching), and the face keeps its structure. In a cycle, residues stay on top and block the face, and a solid that their chemical potentials favour is only noted. The precursor was also run by itself, on the steps that all its cycles on this face share, and once more with its metal's carbides, nitrides, oxides and phosphides free to grow and one atomic layer of the film within reach. Any carbon of its own can also become graphite, with no barrier, in a third such run, and in no other. In those three its own O, and its N except on a nitride, are crowded as its other fragments are. No other solid has a surface of its own, so the model can miss the growth of an oxide that ends a real window. The cycles ended sooner only where they repeated exactly, or were very slow to integrate. Any others are marked as still changing if their deposit varied by over 5% plus 0.005 atoms a nm² in the last 30, unless they swing. A swing's mean can depend on the time steps. The metal and each calculated compound of the film's two elements can grow, with no barrier to nucleation or to mixing, though a bare metal atom reaches a compound only through its pure solid, and one atomic layer of the earlier film can react in each cycle, or in the whole of a reactant's run by itself. Many windows rest on that depth. Si or B that nothing takes up stays adsorbed, so its dose limits itself by assumption. Bare foreign adatoms that are under 1e-20 a site name no solid, unless the face also holds islands of them, or bare carbon chains.", "crowding": "A fragment's binding weakens as in DFT's layers of it, or of one with the same two or more atoms other than H, and steeply beyond the densest, which a small cell can make too sharp for a large ligand. Any other, and NH3, is raised by the layer's spreading pressure times its van der Waals footprint, and if it's volatile by at most its binding. Any attraction in DFT's layers is left out, unless single atoms gather into islands. A gas with a calculated vapour pressure counts as volatile above 1e-4 Pa, a sharp switch that can itself start or stop the growth. Only this cycle's own layers lend their curves, so another cycle on this face may crowd the same fragment differently. A molecule that may lie on top of the layer takes almost no room, so one that evaporates slowly can pile up past a layer. A metal complex's saddle is raised as its reactants are, and any other by the mean of its two sides. There are no hydrogen bonds between unlike species, so NH3 and H2O are hindered too much. In 5678 of our rev-vdW-DF2 calculations of a fragment or a saddle in a layer of another, made after this rule was chosen, the mean rise was 0.52 eV, and 0.80 eV by this rule, whose mean error was 0.50 eV (77% of the rises' mean size). 40% of those layers were of O, CO, Cl or F, and 75% on pure metals. A full layer can jam, since a step's products need their whole size in it, which can give a false lack of growth. Growth can be very sensitive to those sizes: making one residue 7% smaller cut one cycle's a hundredfold, and giving fragments that differ only in H their own sizes, in place of one, moved some onsets by over 200 K, in several functionals alike. The model also assumes that H crowds only H, that bare metal atoms crowd only each other, that a co-reactant's own O, N, halogen, Si, B, Al or Zn species crowd only each other (but for O beside a halide or oxide precursor), and that all the rest crowd each other. In DFT's layers those groups do crowd each other. The assumption stands in for a real layer's defects and for reactions on top of it, so the groups' amounts can add up to more than a real face holds. One further run has a single group. Where a layer was calculated in two cells, and its lone fragment binds more strongly in the wider one than in the narrower, that gain is left out, as is any smaller repulsion."}, "checks_against_measurements": ["This model missed our pass mark against published processes (70% of each outcome right, and temperatures within 50 K, better than guessing their median and 75% in order). So did an earlier version, whose cases guided its changes. It ran at its own doses, on flat faces, and is fitted to no case, but wasn't built blind to any. Growth counted, self-limited or not, at any temperature that the paper tried, unless one foreign solid stayed favoured. The figures are rev-vdW-DF2's. Its new cases are too few for a pass. Of 6 processes that grew the metal, it grew it in 3, but all of those are just old cases with one more dose. In 6 that grew an oxide or a nitride, it grew no metal, but nothing else either. For 7 precursors, its temperatures of decomposition were a mean 219 K from the published ones (42% of the absolute temperature; +162 K with its sign), or 120 K (23%; +40 K) if their carbon can become graphite, against 85 K for guessing their median. Many of the published ones are only upper bounds, and one is disputed. On the old cases, which are no test of the changes, it grew the metal in 19 of the 24 that did (RPBE in 4, and rev-vdW-DF2 in 2 if every adsorbate crowds every other), and wrongly in 3 of the 11 that didn't. It was off by 78 K (16%; +58 K) in 18 lowest reported temperatures of growth, against 47 K for guessing, and by 267 K (50%; +255 K) in 8 of decomposition, or 126 K (24%; +37 K) with graphite, against 86 K. Temperatures outside 50 to 650 °C count as those ends, and without graphite 9 of the 15 precursors didn't decompose below 650 °C. Most of the processes that grew the metal burn the ligands of Ru, Rh or Ir, and none confirms the model's growth from a chloride, or of a silicide or an aluminide.", "Against the tabulated enthalpies of 26 whole reactions of 12 precursors (halides, carbonyls and RuO₄), for each molecule of precursor, the mean absolute error was 1.57 eV (47% of the mean size) in rev-vdW-DF2, 1.59 (47%) in r²SCAN+rVV10, 1.94 (57%) in optB88-vdW and 1.76 (52%) in RPBE. Every one was too far uphill in every method, so the methods' spread doesn't show this error. VASP repeated three of them in all but RPBE, and was a further 0.05 to 0.36 eV uphill (2% to 13% of the error). In rev-vdW-DF2, 93 differences between them of over 0.3 eV (5.1 on average) were 15% off, and 95% had the right sign. So rev-vdW-DF2 missed our pass mark (0.5 eV and 15%). For 3 that burn two precursors' ligands, the mean absolute error was 5.53 eV (8.9% of the mean size) in rev-vdW-DF2, 4.46 (7.1%) in r²SCAN+rVV10, 5.67 (9.1%) in optB88-vdW and 4.88 (7.8%) in RPBE. So rev-vdW-DF2 missed our pass mark (the same).", "Against 15 barriers of small molecules on Ru, Rh, Ir and NiAl, derived from measurements (three are those of functionals that match molecular beams, one of them RPBE), the mean absolute error was 0.41 eV (46% of the mean size) in rev-vdW-DF2, 0.50 (55%) in r²SCAN+rVV10, 0.35 (39%) in optB88-vdW and 0.16 (18%) in RPBE. On average rev-vdW-DF2 put the 7 from the gas 0.56 eV (77%) too low, the 5 splittings on the surface 0.29 eV (31%) too low and the 3 recombinations 0.28 eV (22%) too high. In rev-vdW-DF2, 29 differences between them of over 0.2 eV (0.87 on average) were 58% off, and 86% had the right sign. So rev-vdW-DF2 missed our pass mark (0.2 eV and 25%, with differences under 50% off and 85% right in sign). RPBE met it. Trends between faces are barely tested. No measured case had a halogen, a precursor or a large ligand, or was on Mo or a silicide.", "Against 9 binding energies of H, O and small molecules on Ru, Rh and Ir, derived from measurements, the mean absolute error was 0.33 eV (29% of the mean size) in rev-vdW-DF2, 0.49 (43%) in r²SCAN+rVV10, 0.33 (29%) in optB88-vdW and 0.29 (25%) in RPBE. In rev-vdW-DF2, all of them were too strong. RPBE's error is mostly that of NH₃ and two alkanes, which it binds too weakly or not at all. In rev-vdW-DF2, 7 differences between them of over 0.2 eV (0.61 on average) were 25% off, and 100% had the right sign. So rev-vdW-DF2 missed our pass mark (0.2 eV and 25%, with differences under 50% off and 85% right in sign). Trends between faces are barely tested. No measured case had a halogen, a precursor or a large ligand, or was on Mo or a compound."], "this_network": {"fragments": 70, "steps": {"with a saddle": 101, "with an estimated top": 1}, "layers": 16}, "how_steps_are_given": "Each functional's list is the reaction energy and the barrier (electronic, in eV), and log10 of the rate constant per second at 200, 300 and 400 °C. All are for the bare face, and count from reactants that lie apart, so crowding changes them. A rate is the constant times each reactant's coverage, and a landing's is for one site at its dose's pressure. The bonds and the prefactor are rev-vdW-DF2's, and the prefactor goes with the electronic barrier at 300 °C. The lists of fastest steps rank only scissions, chosen transfers and desorption, and not additions or most other reverse steps, which may be faster.", "cycle": {"simulation": "rev-vdW-DF2's at 50 °C", "outcome": "growth, off the film's composition; the deposit rises steeply with a longer dose of Ni(iPr-amd)2, to several layers", "its last cycle's balance for each Ni atom, to two figures, without traces but with side reactions, which an endless supply of gas can make huge": "Ni(iPr-amd)2(g) + 2 SiH4(g) → NiSi2(s) + 2 CH3CH(CH3)NC(CH3)NC(CH3)CH3(g) + 5 H2(g)", "doubt": "For its gases to leave at 50 °C, the model's crowding has to weaken their binding: CH3CH(CH3)NC(CH3)NC(CH3)CH3's by at least 1.1 eV. On a real face they may stay, or react in another way.", "route": "One closed route along that cycle's net flows, for one unit of NiSi2. Others run beside it, so its net reaction needn't be the balance. On balance this route takes up no H2.", "net": {"reaction": "Ni(iPr-amd)2(g) + 2 SiH4(g) → NiSi2(s) + 2 CH3CH(CH3)NC(CH3)NC(CH3)CH3(g) + 5 H2(g)", "electronic energy, and free energy at 200, 300 and 400 °C with each gas at 1 bar, in eV": {"rev-vdW-DF2": [-0.64, -3.7, -4.25, -4.8], "r²SCAN+rVV10": [-0.38, -3.44, -3.98, -4.54], "optB88-vdW": [-0.24, -3.29, -3.84, -4.39], "RPBE": [-0.87, -3.93, -4.47, -5.02]}, "agreement": "The functionals agree on the sign at 300 °C, where they differ by up to 0.63 eV, or 15% of its mean size.", "by_other_methods": {"about": "Enthalpy at 298 K, partly from measurement. The gases and the solid's free atoms are in each method, in Gaussians, with rev-vdW-DF2's vibrations. The atoms condense by their elements' measured enthalpies of sublimation (CRC Handbook, 2000), and a compound forms from its elements in rev-vdW-DF2. It has no spin–orbit coupling, whose lowering of a heavy atom would put deposition further downhill. No rate or simulation uses it. Against the tabulated enthalpies of 12 reductions of gaseous halides and oxides by H₂, the mean absolute error was 0.46 eV (20% of the mean size) in ωB97M-V, 0.55 (23%) in ωB97M(2) and 0.35 (15%) in CCSD(T). So ωB97M-V missed our pass mark (0.5 eV and 15%). On the 26 reactions by which the slabs' methods were checked, the mean absolute error was 0.72 eV (21% of the mean size) in ωB97M-V, 0.85 (25%) in ωB97M(2) and 0.32 (9.4%) in CCSD(T). On the 3 that burn ligands, the mean absolute error was 1.68 eV (2.7% of the mean size) in ωB97M-V, 1.68 (2.7%) in ωB97M(2) and 0.32 (2.1%) in CCSD(T) (on the 1 that gave a value). No scored case had Rh or Ir. The double hybrid ωB97M(2) can break down on Ni and Co complexes: it gives 4.0 eV for Ni(CO)4 → Ni + 4 CO, over twice CCSD(T)'s 1.9. No scored case had Co.", "enthalpy_at_25_°C_eV": {"ωB97M-V": -0.77, "ωB97M(2)": -0.52}}}, "doses": [{"dose": "Ni(iPr-amd)2", "sum": "NiSi2(s) + Ni(iPr-amd)2(g) → 2 NiSi(s) + 2 CH3CH(CH3)NC(CH3)NC(CH3)CH3(g) + H2(g)", "steps": [{"step": "Ni(iPr-amd)2(g) → Ni(iPr-amd)2*", "rev-vdW-DF2": [-3.2, 0.0, 3.6, 3.6, 3.6], "r²SCAN+rVV10": [-3.63, 0.0, 3.6, 3.6, 3.6], "optB88-vdW": [-3.41, 0.0, 3.6, 3.6, 3.6], "RPBE": [0.15, 0.15, -7.3, -6.9, -6.6]}, {"step": "Ni(iPr-amd)2* → Ni(iPr-amd)* + iPr-amd*", "note": "Its top is the highest of several saddles.", "rev-vdW-DF2": [-1.84, 7.5, 8.6, 9.4], "r²SCAN+rVV10": [-1.83, 0.83, 5.0, 6.5, 7.6], "optB88-vdW": [-1.7, 7.5, 8.6, 9.3], "RPBE": [-1.78, 9.9, 10.5, 11.0], "bonds_at_the_saddle": "Ni–N 3.41 Å", "log10_prefactor": 13.8}, {"step": "Ni(iPr-amd)* → Ni(CH3CH(CH3)NC(CH3)NC(CH3)CH3)* + H*", "rev-vdW-DF2": [0.1, 0.62, 8.6, 9.6, 10.2], "r²SCAN+rVV10": [0.09, 0.62, 8.6, 9.5, 10.2], "optB88-vdW": [0.21, 0.74, 7.3, 8.5, 9.3], "RPBE": [-0.22, 0.25, 12.5, 12.8, 13.0], "bonds_at_the_saddle": "C–H 1.55 Å", "log10_prefactor": 15.0}, {"step": "Ni(CH3CH(CH3)NC(CH3)NC(CH3)CH3)* → Ni* + CH3CH(CH3)NC(CH3)NC(CH3)CH3*", "rev-vdW-DF2": [0.13, 0.27, 9.4, 10.0, 10.3], "r²SCAN+rVV10": [0.21, 0.33, 8.8, 9.4, 9.8], "optB88-vdW": [0.09, 0.23, 9.8, 10.3, 10.6], "RPBE": [0.13, 0.35, 8.5, 9.2, 9.7], "bonds_at_the_saddle": "Ni–N 2.71 Å", "log10_prefactor": 12.3}, {"step": "iPr-amd* → CH3CH(CH3)NC(CH3)NC(CH3)CH3* + H*", "rev-vdW-DF2": [0.19, 0.95, 4.9, 6.4, 7.4], "r²SCAN+rVV10": [0.11, 0.83, 6.1, 7.4, 8.3], "optB88-vdW": [0.34, 1.12, 3.0, 4.9, 6.1], "RPBE": [0.17, 0.93, 5.0, 6.5, 7.5], "bonds_at_the_saddle": "C–H 1.49 Å", "log10_prefactor": 14.7}, {"step": "CH3CH(CH3)NC(CH3)NC(CH3)CH3* → CH3CH(CH3)NC(CH3)NC(CH3)CH3(g)", "times": "2", "rev-vdW-DF2": [2.45, 2.45, -5.5, -1.1, 2.0], "r²SCAN+rVV10": [2.8, 2.8, -9.2, -4.1, -0.6], "optB88-vdW": [2.47, 2.47, -5.7, -1.2, 1.9], "RPBE": [0.6, 0.6, 13.0, 13.1, 13.1], "log10_prefactor": 20.5}, {"step": "2 H* → H2*", "rev-vdW-DF2": [-0.04, 0.4, 9.3, 10.1, 10.7], "r²SCAN+rVV10": [-0.05, 9.7, 10.4, 10.9], "optB88-vdW": [-0.09, 0.4, 9.4, 10.2, 10.7], "RPBE": [-0.01, 0.47, 8.7, 9.6, 10.2], "bonds_at_the_saddle": "H–H 1.59 Å", "log10_prefactor": 13.7}, {"step": "H2* → H2(g)", "rev-vdW-DF2": [0.58, 0.58, 9.0, 9.9, 10.6], "r²SCAN+rVV10": [0.73, 0.73, 7.4, 8.6, 9.5], "optB88-vdW": [0.52, 0.52, 9.7, 10.5, 11.1], "RPBE": [11.2, 11.7, 12.1], "log10_prefactor": 15.0}, {"step": "Ni* → Ni(s)", "reaction_energy_eV": {"rev-vdW-DF2": -0.06, "r²SCAN+rVV10": -0.2, "optB88-vdW": -0.02, "RPBE": 0.08}}, {"step": "NiSi2(s) → NiSi(s) + Si*", "times": "2", "reaction_energy_eV": {"rev-vdW-DF2": -0.44, "r²SCAN+rVV10": -0.28, "optB88-vdW": -0.45, "RPBE": -0.49}}, {"step": "1/2 Ni(s) + Si* → 1/2 NiSi2(s)", "times": "2", "reaction_energy_eV": {"rev-vdW-DF2": -0.05, "r²SCAN+rVV10": -0.16, "optB88-vdW": -0.03, "RPBE": 0.04}}]}, {"dose": "SiH4", "sum": "2 NiSi(s) + 2 SiH4(g) → 2 NiSi2(s) + 4 H2(g)", "steps": [{"step": "SiH4(g) → SiH4*", "times": "2", "rev-vdW-DF2": [-1.7, 0.0, 5.2, 5.1, 5.1], "r²SCAN+rVV10": [-2.01, 0.0, 5.2, 5.1, 5.1], "optB88-vdW": [-1.55, 0.0, 5.2, 5.1, 5.1], "RPBE": [-1.1, 0.0, 5.2, 5.1, 5.1]}, {"step": "SiH4* → SiH3* + H*", "times": "2", "rev-vdW-DF2": [-0.44, 0.1, 12.1, 12.2, 12.3], "r²SCAN+rVV10": [-0.53, 0.15, 11.6, 11.8, 12.0], "optB88-vdW": [-0.3, 0.09, 12.2, 12.3, 12.4], "RPBE": [-0.38, 0.02, 13.0, 13.0, 13.0], "bonds_at_the_saddle": "Si–H 2.10 Å", "log10_prefactor": 13.1}, {"step": "SiH3* → SiH2* + H*", "times": "2", "rev-vdW-DF2": [9.9, 10.5, 11.0], "r²SCAN+rVV10": [0.43, 0.43, 9.4, 10.1, 10.7], "optB88-vdW": [0.39, 0.41, 9.6, 10.3, 10.8], "RPBE": [0.35, 9.9, 10.5, 11.0], "bonds_at_the_saddle": "Si–H 2.37 Å", "log10_prefactor": 13.8}, {"step": "SiH2* → SiH* + H*", "times": "2", "rev-vdW-DF2": [0.03, 0.34, 10.3, 10.8, 11.2], "r²SCAN+rVV10": [0.02, 0.41, 9.5, 10.2, 10.7], "optB88-vdW": [0.06, 9.9, 10.5, 10.9], "RPBE": [-0.06, 0.3, 10.6, 11.1, 11.5], "bonds_at_the_saddle": "Si–H 2.30 Å", "log10_prefactor": 13.8}, {"step": "SiH* → Si* + H*", "times": "2", "rev-vdW-DF2": [-0.02, 0.22, 11.4, 11.7, 12.0], "r²SCAN+rVV10": [0.17, 0.29, 10.7, 11.1, 11.5], "optB88-vdW": [0.01, 0.29, 10.7, 11.2, 11.5], "RPBE": [-0.05, 9.9, 10.5, 10.9], "bonds_at_the_saddle": "Si–H 1.91 Å", "log10_prefactor": 13.7}, {"step": "NiSi(s) + Si* → NiSi2(s)", "times": "2", "reaction_energy_eV": {"rev-vdW-DF2": 0.44, "r²SCAN+rVV10": 0.28, "optB88-vdW": 0.45, "RPBE": 0.49}}, {"step": "2 H* → H2*", "times": "4", "values": "as above"}, {"step": "H2* → H2(g)", "times": "4", "values": "as above"}]}]}, "competing_reactions": {"fastest_steps_of_each_reactant_and_ligand": {"Ni(iPr-amd)2*": [{"step": "Ni(iPr-amd)2* → Ni(iPr-amd)* + iPr-amd*", "values": "as above"}, {"step": "Ni(iPr-amd)2* → Ni(CH3CH(CH3)NC(CH3)NC(CH3)CH3)(iPr-amd)* + H*", "rev-vdW-DF2": [-0.75, 0.9, 4.4, 5.8, 6.9], "r²SCAN+rVV10": [-0.74, 0.92, 4.2, 5.7, 6.7], "optB88-vdW": [-0.54, 0.97, 3.7, 5.2, 6.3], "RPBE": [-0.34, 1.11, 2.2, 4.0, 5.3], "bonds_at_the_saddle": "C–H 1.70 Å", "log10_prefactor": 13.7}, {"step": "Ni(iPr-amd)2* + H* → Ni(iPr-amd)* + HiPr-amd*", "note": "Its top isn't a converged saddle, but is held where a learned potential's was.", "rev-vdW-DF2": [-1.86, 0.6, 2.9, 4.6], "r²SCAN+rVV10": [-1.86, 1.45, -0.6, 1.9, 3.7], "optB88-vdW": [-1.7, 1.45, -0.6, 1.9, 3.7], "RPBE": [-1.98, 1.58, -2.0, 0.7, 2.7], "log10_prefactor": 14.6}, {"step": "Ni(iPr-amd)2* → Ni(iPr-amd)2(g)", "rev-vdW-DF2": [3.2, 3.2, -11.6, -5.8, -1.7], "r²SCAN+rVV10": [3.63, 3.63, -16.3, -9.6, -5.0], "optB88-vdW": [3.41, 3.41, -13.9, -7.7, -3.3], "RPBE": [-0.15, 0.0, 13.0, 13.1, 13.1], "log10_prefactor": 22.3}], "SiH4*": [{"step": "SiH4* → SiH3* + H*", "values": "as above"}, {"step": "SiH4* → SiH4(g)", "rev-vdW-DF2": [1.7, 1.7, -2.0, 1.0, 3.2], "r²SCAN+rVV10": [2.01, 2.01, -5.3, -1.7, 0.8], "optB88-vdW": [1.55, 1.55, -0.4, 2.4, 4.3], "RPBE": [1.1, 1.1, 4.4, 6.3, 7.6], "log10_prefactor": 16.0}], "H2*": [{"step": "H2* → 2 H*", "rev-vdW-DF2": [0.04, 0.44, 9.3, 10.0, 10.5], "r²SCAN+rVV10": [0.05, 0.41, 9.6, 10.2, 10.7], "optB88-vdW": [0.09, 0.48, 8.9, 9.6, 10.2], "RPBE": [0.01, 0.48, 8.9, 9.7, 10.2], "bonds_at_the_saddle": "H–H 1.59 Å", "log10_prefactor": 13.9}, {"step": "H2* → H2(g)", "values": "as above"}], "iPr-amd*": [{"step": "iPr-amd* → CH3CH(CH3)NC(CH3)NC(CH3)CH3* + H*", "values": "as above"}]}, "the_precursor_alone": {"about": "One dose and purge of the precursor on the clean face at 400 °C, in rev-vdW-DF2's simulation.", "gases_given_off_less_taken_up_per_nm2": {"CH3CH(CH3)NC(CH3)NC(CH3)CH3(g)": 1300, "H2(g)": 760, "Ni(iPr-amd)2(g)": -680, "C2H2(g)": 51, "HCN(g)": 37, "CH2CNH(g)": 0.39, "CH3C(CH2)NC(CH3)NC(CH3)CH3(g)": 0.051}, "left_on_each_nm2": {"C2*": 4.9, "Ni*": 3.9}, "one_of_its_routes": "Ni(iPr-amd)2(g) → Ni(s) + 2 CH3CH(CH3)NC(CH3)NC(CH3)CH3(g) + H2(g)", "steps": [{"step": "Ni(iPr-amd)2(g) → Ni(iPr-amd)2*", "values": "as above"}, {"step": "Ni(iPr-amd)2* → Ni(iPr-amd)* + iPr-amd*", "values": "as above"}, {"step": "Ni(iPr-amd)* → Ni(CH3CH(CH3)NC(CH3)NC(CH3)CH3)* + H*", "times": "2", "values": "as above"}, {"step": "Ni(CH3CH(CH3)NC(CH3)NC(CH3)CH3)* → Ni* + CH3CH(CH3)NC(CH3)NC(CH3)CH3*", "times": "2", "values": "as above"}, {"step": "Ni* + iPr-amd* → Ni(iPr-amd)*", "rev-vdW-DF2": [-0.05, 0.47, 7.7, 8.5, 9.2], "r²SCAN+rVV10": [-0.2, 0.39, 8.6, 9.3, 9.8], "optB88-vdW": [0.04, 0.56, 6.8, 7.8, 8.5], "RPBE": [0.25, 0.45, 8.0, 8.8, 9.4], "bonds_at_the_saddle": "Ni–N 2.84 Å", "log10_prefactor": 12.7}, {"step": "CH3CH(CH3)NC(CH3)NC(CH3)CH3* → CH3CH(CH3)NC(CH3)NC(CH3)CH3(g)", "times": "2", "values": "as above"}, {"step": "2 H* → H2*", "values": "as above"}, {"step": "H2* → H2(g)", "values": "as above"}, {"step": "Ni* → Ni(s)", "values": "as above"}]}, "by_thermodynamics": {"about": "Each reactant's most favourable overall reaction by itself or with the film, whatever its rate, among the calculated solids and this network's gases, by rev-vdW-DF2's free energy at 300 °C.", "Ni(iPr-amd)2": {"reaction": "15 Ni2Si(s) + Ni(iPr-amd)2(g) → Ni31Si12(s) + Si3N4(s) + 15/2 C(s) + 17/2 CH4(g)", "electronic energy, and free energy at 200, 300 and 400 °C with each gas at 1 bar, in eV": {"rev-vdW-DF2": [-9.05, -14.15, -15.05, -15.93], "r²SCAN+rVV10": [-9.67, -14.78, -15.68, -16.55], "optB88-vdW": [-9.97, -15.07, -15.97, -16.85], "RPBE": [-8.46, -13.56, -14.46, -15.34]}, "agreement": "The functionals agree on the sign at 300 °C, where they differ by up to 1.51 eV, or 10% of its mean size."}, "SiH4": {"reaction": "Ni2Si(s) + SiH4(g) → 2 NiSi(s) + 2 H2(g)", "electronic energy, and free energy at 200, 300 and 400 °C with each gas at 1 bar, in eV": {"rev-vdW-DF2": [-0.6, -1.09, -1.18, -1.27], "r²SCAN+rVV10": [-0.51, -1.0, -1.09, -1.19], "optB88-vdW": [-0.48, -0.97, -1.06, -1.16], "RPBE": [-0.32, -0.81, -0.9, -0.99]}, "agreement": "The functionals agree on the sign at 300 °C, where they differ by up to 0.28 eV, or 26% of its mean size."}, "H2": "none"}, "decomposition_in_the_gas": {"method": "Single points in Gaussian bases in our DFT code, on PBE0-D3(BJ) structures, for the single steps that a search with the learned potential OrbMol-v2 found likeliest. Saddles have transition-state theory's rates, and bonds that break without one a ceiling, from rejoining at every collision. The rates are for 10 Pa of the vapour in 100 Pa of N2, and are forward ones alone, so less is lost where the products rejoin. Surfaces, chains and routes of several steps aren't counted, and can be far faster. Against 5 measured rates of silanes' and aluminium alkyls' eliminations at high pressure, the rates were off by a mean factor of 18.1 in ωB97M-V, 19.8 in PBE0-D3(BJ) and 86.0 in r²SCAN-D4. As free-energy barriers, in ωB97M-V, 8 differences between them of over 0.2 eV (0.68 on average) were 29% off, and 100% had the right sign. So ωB97M-V missed our pass mark (tenfold, with differences under 50% off and 85% right in sign). No transition metal's rate was checked, nor the slowing at low pressure. These rates aren't in the simulation.", "Ni(iPr-amd)2": {"no_result": "It isn't given here."}, "SiH4": {"fastest_at_400_°C": "SiH4 → SiH2 + H2", "doubts": ["This molecule is one of the check's. At 837 °C and high pressure, ωB97M-V's rate for single molecules is 7.4 times too slow."], "log10 of the calculated channels' forward rate per second at 200, 300 and 400 °C": {"ωB97M-V": [-13.9, -9.4, -6.3], "PBE0-D3(BJ)": [-14.8, -10.2, -6.9], "r²SCAN-D4": [-15.2, -10.5, -7.2], "ωB97M(2)": [-14.9, -10.2, -7.0], "CCSD(T)": [-14.4, -9.8, -6.7]}}, "H2": {"fastest_at_400_°C": "H2 → 2 H", "log10 of a ceiling on the calculated channels' forward rate per second at 200, 300 and 400 °C": {"ωB97M-V": [-39.8, -31.6, -25.8], "PBE0-D3(BJ)": [-38.0, -30.1, -24.5], "r²SCAN-D4": [-39.4, -31.3, -25.6], "ωB97M(2)": [-39.8, -31.6, -25.8], "CCSD(T)": [-40.2, -31.9, -26.1]}}}}, "simulated_growth": {"about": "Simulated every 25 °C. Growth is the metal's atoms a nm² in the last cycle, and counts from 0.15. It's unlimited, as in chemical vapour deposition, if it's over 30 or if a dose of the precursor by itself still deposits over a quarter as much after 200 to 1,900 s of it, on the shared steps, which lack any traps or routes that this cycle's add. That deposit may then still be changing, by tenfold or more. What one reactant deposits otherwise is named at about that share, and etching is a net loss of the metal. Such rates assume an endless supply of gas. Self-limited growth needn't be saturated, since the cycle may clear the residues that stop a reactant by itself. A window is where growth is self-limited, the metal's share of the deposit is within 9 at.% of the film's, the precursor doesn't go on depositing with its residues, and no foreign solid is named. One is named only if it's favoured at the end of every dose (in unlimited growth, of the precursor's), among the elements and the incomplete set of compounds, nearly all binary, that were calculated. The face also has to hold over one atom a nm² of each of its foreign elements, even if only in whole ligands, so a solid may be favoured within a window too. Of several, the one that gains most for each of its atoms is named, though another may be more stable. Wherever growth passed those tests as self-limited, up to five cycles were also run with the precursor's dose 100 times as long, and likewise with that of any co-reactant with Al or Zn. The precursor's part of a deposit is its metal, and that co-reactant's is all the rest. Unless that part was then under 4.5 atoms a nm², or under 7.5 times the usual growth, whole runs followed with the dose 10 and 100 times as long, and one that swings gives its mean. A rise from one length to the next is steep if each usual dose's length adds over 0.15 atoms a nm², and over a quarter of the usual growth. Growth doesn't count as self-limited where that part passes 45 atoms a nm² (80 for the precursor on a metal, with a co-reactant of Si or B, or with one of Al or Zn where the precursor alone deposits under 0.15) with or after a steep rise, even if it then levels off. Where the hundredfold dose gave under 45, but over 13.5 and over 22.5 times the usual growth, a dose 1,000 times as long was run too, which counts only if its own rise is steep. All those runs start from the clean face, which a longer dose can poison sooner, so a rise can be missed. The amounts are given up to 400 °C, and not for the further runs. All four functionals put every checked deposition from a halide, a carbonyl or RuO4 too far uphill, by about half of its enthalpy's mean size, so a lack of growth, or etching, may be false even where they agree.", "doubt": "Any metal from the precursor by itself grows at this compound face's rates, though it would soon cover the face, so such growth may be false. The precursor's carbon has no sink in the model's main runs, so any that stays shuts the face, and limits the growth by assumption. A lack of deposition by the precursor alone, or a window's upper end, is therefore no sign that it's stable. In the other limit, if its carbon can also become graphite with no barrier, which may be too easy, the precursor alone first goes on depositing at 200 °C in rev-vdW-DF2. Only bare C atoms and chains become graphite, so any other fragments can jam the face, and delay that by over 100 K. In rev-vdW-DF2 at 75 to 275 °C a dose converts or removes nearly all of the main solid in the one layer within reach, so with a deeper reach it might go on. Near or below the simulated amounts of Si*, DFT's layers rebuild the face or react, so their saturation is unsure, and a real face may go on reacting.", "rev-vdW-DF2": {"outcomes": {"50 °C": "growth, off the film's composition; the deposit rises steeply with a longer dose of Ni(iPr-amd)2, to several layers", "75 °C": "unlimited growth, off the film's composition; a dose converts or removes nearly all of the main solid within reach, so the amounts may depend on that assumed depth", "100 to 275 °C": "unlimited growth, off the film's composition, with solid C favoured; a dose converts or removes nearly all of the main solid within reach, so the amounts may depend on that assumed depth", "300 to 375 °C": "unlimited growth, off the film's composition, with solid C favoured", "400 to 650 °C": "unlimited growth, off the film's composition, with solid C favoured; the precursor by itself deposits more if its residues can form Ni3C (which is unstable to its elements at 300 °C, and so stands for an impure film)"}, "°C": [100, 150, 200, 250, 300, 350, 400], "Ni in a cycle": [47, 32, 32, 43, 38, 170, 680], "Si in a cycle": [95, 64, 64, 86, 76, 350, 1400], "Ni from the precursor alone, with no sink for its carbon": [0.029, 0.029, 0.65, 10, 73, 220, 700], "the same if its residues can form solids": [0.029, 0.031, 0.86, 12, 66, 240, 880], "Ni from the precursor alone, if its residues can form solids, and its carbon graphite, with no barrier": [0.029, 0.032, 0.86, 12, 47, 230, 900], "atoms a nm² in a cycle with longer doses of Ni(iPr-amd)2": {"50 °C": {"times as long": [1, 10, 100], "Ni": [4.7, 110, 130], "Si": [9.3, 230, 270]}}, "C left in broken ligands by its first dose": [16, 15, 16, 15, 14, 9.9, 9.8]}, "r²SCAN+rVV10": {"outcomes": {"50 to 175 °C": "no growth of Ni2Si", "200 to 250 °C": "self-limited growth, off the film's composition, with solid Si3N4 favoured", "275 to 650 °C": "unlimited growth, off the film's composition, with solid C favoured; the precursor by itself deposits more if its residues can form Ni3C (which is unstable to its elements at 300 °C, and so stands for an impure film)"}, "°C": [100, 150, 200, 250, 300, 350, 400], "Ni in a cycle": [0.053, 0.088, 0.15, 0.62, 1.5, 3.7, 17], "Si in a cycle": [0.11, 0.18, 0.31, 1.2, 3.0, 7.5, 35], "Ni from the precursor alone, with no sink for its carbon": [0, 0, 0, 0.086, 1.2, 5.8, 17], "the same if its residues can form solids": [0, 0, 0, 0.14, 1.5, 8.4, 22], "Ni from the precursor alone, if its residues can form solids, and its carbon graphite, with no barrier": [0, 0, 0, 0.13, 1.4, 7.8, 40], "atoms a nm² in a cycle with longer doses of Ni(iPr-amd)2": {"250 °C": {"times as long": [1, 10, 100], "Ni": [0.62, 2.5, 11], "Si": [1.2, 5.1, 22]}}, "C left in broken ligands by its first dose": [16, 16, 15, 15, 15, 12, 13], "at_175_°C_where_the_cycles_give_no_growth": {"left_on_each_nm2": {"Si*": 16, "CH2C(CH)NC(CH3)NC(CH2)CH2*": 1.2, "CH2C(CH2)NC(CH3)NC(CH2)CH2*": 0.34, "CH2C(CH2)NC(CH3)NCCH2*": 0.14}, "most_limiting_step": "CH3CH(CH3)NC(CH3)NC(CH3)CH3* → CH3CH(CH3)NC(CH3)NC(CH3)CH3(g), in the dose and purge of H2. Its barrier on the bare face is 2.80 eV. Made ten times faster both ways, it raises the growth a few cycles later from 0.11 to 0.32, the most of 15 tried that pile up no residue. Over the last 20 of 200 more cycles the mean growth is 0.32 with that haste, and 0.11 without."}}, "optB88-vdW": {"outcomes": {"50 to 75 °C": "no growth of Ni2Si", "100 to 125 °C": "unlimited growth, off the film's composition, with solid C favoured", "150 to 275 °C": "unlimited growth, off the film's composition, with solid C favoured; a dose converts or removes nearly all of the main solid within reach, so the amounts may depend on that assumed depth", "300 to 650 °C": "unlimited growth, off the film's composition, with solid C favoured"}, "°C": [100, 150, 200, 250, 300, 350, 400], "Ni in a cycle": [0.96, 150, 79, 85, 130, 490, 2000], "Si in a cycle": [1.9, 310, 160, 170, 250, 980, 4000], "Ni from the precursor alone, with no sink for its carbon": [12, 4.7, 3.7, 28, 180, 510, 2000], "Ni from the precursor alone, if its residues can form solids, and its carbon graphite, with no barrier": [12, 4.7, 3.7, 28, 190, 500, 2100], "C left in broken ligands by its first dose": [18, 18, 18, 18, 18, 8.5, 7.9], "at_75_°C_where_the_cycles_give_no_growth": {"left_on_each_nm2": {"Si*": 15, "CH2C(CH2)NC(CH3)NC(CH2)CH2*": 1.9}, "most_limiting_step": "iPr-amd* → CH3CH(CH3)NC(CH3)NC(CH3)CH3* + H*, in the dose and purge of Ni(iPr-amd)2. Its barrier on the bare face is 1.12 eV. Made ten times faster both ways, it raises the growth a few cycles later from 0.085 to 0.52, the most of 12 tried that pile up no residue. Over the last 20 of 200 more cycles the mean growth is 0.52 with that haste, and 0.085 without."}}, "RPBE": {"outcomes": {"50 to 650 °C": "no growth of Ni2Si"}, "°C": [100, 150, 200, 250, 300, 350, 400], "Ni in a cycle": [0, 0, 0, 0, 0, 0, 0], "Si in a cycle": [0, 0, 0, 0, 0, 0, 0], "Ni from the precursor alone, with no sink for its carbon": [0, 0, 0, 0, 0, 0, 0], "Ni from the precursor alone, if its residues can form solids, and its carbon graphite, with no barrier": [0, 0, 0, 0, 0, 0, 0], "C left in broken ligands by its first dose": [0, 0, 0, 0, 0, 0, 0], "at_400_°C_where_the_cycles_give_no_growth": {"left_on_each_nm2": {"Si*": 15}, "most_limiting_step": "Ni(iPr-amd)2* → Ni(iPr-amd)* + iPr-amd*, in the dose and purge of Ni(iPr-amd)2. Its barrier on the bare face is 0.37 eV. Made ten times faster both ways, it raises the growth a few cycles later from 5.3e-08 to 5e-07, the most of 10 tried that pile up no residue. Over the last 20 of 200 more cycles the mean growth is 5e-07 with that haste, and 5.3e-08 without."}}, "rev-vdW-DF2, if every adsorbate crowds every other": {"50 to 600 °C": "no growth of Ni2Si", "625 to 650 °C": "no growth of Ni2Si; the precursor by itself deposits more if its residues can form Ni3C (which is unstable to its elements at 300 °C, and so stands for an impure film)"}}, "one_simulated_cycle": {"about": "Cycle 42 of rev-vdW-DF2's simulation at 50 °C, on each nm². Only the largest amounts are given.", "doses": [{"dose": "Ni(iPr-amd)2", "gases_given_off_less_taken_up": {"CH3CH(CH3)NC(CH3)NC(CH3)CH3(g)": 9.3, "H2(g)": 4.7, "Ni(iPr-amd)2(g)": -4.7}, "left_after_its_purge": {"Si*": 14, "CH2C(CH2)NC(CH3)NC(CH2)CH2*": 1.8}, "change_in_solids": {"NiSi(s)": 7.6, "NiSi2(s)": -2.9}}, {"dose": "SiH4", "gases_given_off_less_taken_up": {"H2(g)": 19, "SiH4(g)": -9.3}, "left_after_its_purge": {"Si*": 15, "CH2C(CH2)NC(CH3)NC(CH2)CH2*": 1.8}, "change_in_solids": {"NiSi2(s)": 7.6, "NiSi(s)": -7.6}}, {"dose": "H2", "gases_given_off_less_taken_up": {"H2(g)": -0.024, "CH3CH(CH3)NC(CH3)NC(CH3)CH3(g)": 0.008}, "left_after_its_purge": {"Si*": 15, "CH2C(CH2)NC(CH3)NC(CH2)CH2*": 1.8}, "change_in_solids": {}}]}, "simulated_window_up_to_400_°C": {"rev-vdW-DF2": "none", "r²SCAN+rVV10": "none", "optB88-vdW": "none", "RPBE": "none", "agreement": "No functional has one.", "rev-vdW-DF2, if every adsorbate crowds every other": "none", "self-limited growth, without the window's other conditions": {"rev-vdW-DF2": "none", "r²SCAN+rVV10": "200 to 250 °C", "optB88-vdW": "none", "RPBE": "none"}}}